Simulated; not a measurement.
{"material": "amorphous Fe₅₇Co₃₀Ta₁₃", "nominal_atomic_percent": {"Co": 30.0, "Fe": 57.0, "Ta": 13.0}, "how_its_cells_were_made": "The learned potential PET-OMat-S 1.0 cooled 4 melts of about 100 atoms (starting temperature 1900 to 2000 K) at 45 to 140 K/ps, with its pressure corrected to DFT's, to 45% of their starting temperature, and then to 300 K in a few ps. VASP, in r²SCAN at one k-point, with collinear spin from a ferromagnetic start, then relaxed each glass's atoms and volume at 0 K. So fast a quench leaves more disorder than a real glass has, and the composition may really crystallise or unmix.", "cell": "Number 4 of 4. One cell's values scatter about the glass's.", "atoms_in_the_cell": {"Co": 31, "Fe": 58, "Ta": 13}, "structure": {"method": "A learned potential's quench, relaxed in r²SCAN by VASP.", "cubic_cell_side_angstrom": 10.825, "positions_angstrom": {"Co": [[4.88, 10.41, 3.85], [0.68, 8.02, 4.24], [2.19, 1.42, 9.73], [6.5, 2.29, 0.42], [8.0, 0.17, 8.23], [3.91, 6.67, 6.84], [4.76, 1.91, 4.29], [9.74, 0.16, 0.75], [9.84, 1.82, 6.91], [7.56, 6.01, 8.39], [3.2, 5.01, 5.47], [2.53, 9.63, 3.64], [2.91, 7.43, 4.72], [2.58, 2.67, 6.44], [9.5, 6.91, 9.89], [7.33, 8.09, 9.84], [2.63, 6.63, 8.97], [1.08, 6.64, 10.8], [7.68, 4.23, 0.31], [6.84, 2.99, 2.85], [4.88, 3.95, 10.74], [7.48, 7.19, 3.25], [5.99, 7.52, 7.44], [0.85, 2.07, 4.83], [8.15, 6.49, 0.84], [0.49, 1.3, 2.58], [0.51, 5.45, 8.74], [9.75, 6.23, 7.31], [1.73, 10.16, 8.82], [3.69, 2.91, 9.02], [5.64, 0.99, 2.11]], "Fe": [[7.84, 6.87, 5.87], [1.78, 5.14, 1.72], [0.21, 9.63, 2.44], [5.8, 1.38, 9.02], [6.87, 9.0, 5.07], [2.51, 8.55, 10.44], [1.32, 5.74, 3.99], [6.21, 7.91, 1.14], [9.14, 4.26, 8.74], [3.63, 5.73, 3.14], [8.35, 8.4, 7.7], [2.97, 0.6, 5.2], [2.56, 4.65, 7.68], [2.98, 1.03, 2.7], [8.75, 4.75, 2.48], [4.43, 3.25, 2.12], [2.24, 2.8, 1.17], [10.2, 10.18, 7.37], [2.08, 7.79, 2.16], [8.4, 0.05, 5.77], [4.96, 8.19, 9.88], [3.43, 8.66, 8.08], [8.58, 4.35, 6.43], [1.78, 9.3, 6.35], [6.98, 0.8, 4.02], [5.94, 0.5, 6.31], [6.93, 2.77, 5.33], [6.17, 5.08, 6.62], [7.61, 2.29, 7.49], [5.06, 4.19, 4.41], [4.19, 1.47, 0.35], [3.7, 0.43, 7.5], [2.52, 3.36, 3.83], [0.15, 3.8, 2.89], [8.97, 0.11, 2.97], [8.69, 8.83, 1.31], [4.04, 10.45, 9.73], [0.15, 8.84, 0.23], [6.6, 3.8, 9.0], [9.1, 9.59, 9.69], [8.6, 1.95, 9.88], [6.23, 6.0, 10.35], [0.19, 2.1, 0.36], [1.34, 6.7, 6.42], [9.09, 8.71, 3.89], [1.72, 10.8, 0.71], [9.76, 5.96, 4.6], [6.78, 9.62, 2.63], [4.73, 7.94, 3.12], [8.91, 2.33, 1.65], [4.64, 5.38, 8.72], [7.41, 4.97, 4.42], [1.23, 0.93, 7.09], [5.46, 6.61, 4.88], [2.3, 4.5, 10.19], [10.09, 8.21, 6.03], [10.62, 0.54, 9.35], [5.96, 9.75, 8.14]], "Ta": [[10.35, 6.89, 2.14], [4.43, 9.12, 5.81], [6.06, 5.39, 2.19], [9.22, 2.55, 4.34], [0.07, 10.61, 4.86], [4.93, 2.9, 6.91], [0.44, 8.09, 8.52], [10.29, 4.54, 0.26], [6.77, 10.54, 0.04], [0.47, 4.23, 6.02], [0.54, 2.96, 8.69], [3.8, 6.42, 0.59], [4.16, 9.66, 1.37]]}}, "density": {"method": "The volume that VASP's r²SCAN gave after the learned potential's quench.", "known_error": "Against 31 measured amorphous metals it was 3% high on average, and its root-mean-square error in a change was 9%.", "g_per_cm3": 9.71}}